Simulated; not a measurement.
{"formula": "Fr3Am(PO4)2", "space_group": "P-3m1", "property": "orbital make-up of the electronic states", "method": {"name": "r²SCAN, with Löwdin's projections of the states", "program": "our DFT code", "known_error": "In our tests on 61 crystals, our DFT code and VASP agreed within 0.05 eV on a centre and 1 point on a share nine times in ten, but another choice of orbitals often changes a share by 10 to 60% of itself, and typically moves a centre by 0.1 eV, or by 0.3 for an early metal's d and 0.7 for a metal's p."}, "notes": ["Our DFT code projects the states on free atoms' orbitals, made orthogonal by Löwdin's method, and our own script averages over energy, so counts and shares are approximate.", "A shell's centre is the mean energy of the middle 80% of its filled states, over all its element's atoms, and its marks are the means around their 10% and 90% points. Its count includes its share of the bonds, so a formally empty shell has one too.", "What a shell has below the lowest energy that is counted, as in the 2s bands of N, O and F, is left out, so its count can be short.", "Energies are from the valence-band top, and states are counted down to −12 eV. A shell may have gaps between its marks, so its centre is a mean and needn't be a level. Weight in a distant band can pull a mark far out, and the centre too.", "In reality the 5f states of Am are much changed by spin–orbit coupling and by correlation, which are left out, so their figures are only a rough guide.", "The shares of the highest filled and the lowest empty state are means over any states that are degenerate with them. Those within 0.3 eV can differ, since a flatter band nearby can outweigh that state.", "The rest of the states lies in shells that aren't named, such as most elements' outer s, or in no orbital, as between the atoms. Most metals' empty p shells aren't projected on, so their neighbours' counts and shares take in part of that weight.", "The d shell of Am is wide enough to take in part of the neighbours' states, so its weight in the filled states can be too high.", "The remaining notes are on the crystal's structure and ground state.", "Nearly all the compounds of Am and Fr from which the hull is built are copies of like elements' compounds, so a missing competing phase is likelier than usual.", "A partly filled 5f shell has several states in r²SCAN, and a calculation can end in one that is up to 0.1 eV per atom above the lowest, with another gap and another ranking of the magnetic orders. In our tests against measurement, r²SCAN bound trivalent americium too weakly, by about 0.8 eV for each Am atom, and tetravalent by 0.4. So it can make americium divalent where it really isn't.", "The ground state's moments on americium are the spins alone, without the orbital moments that spin–orbit coupling brings. In trivalent americium, the usual kind, the orbital moment cancels the spin, so americium may really have no moment.", "r²SCAN puts the filled 5f levels of americium too high and the empty ones too low, so the real gap may be much wider than r²SCAN's, as it was by 1.5 to 2 eV in our tests of three dioxides.", "With spin–orbit coupling a gap in r²SCAN is usually too narrow, so it needn't be nearer the real one than the gap without.", "r²SCAN can choose the wrong magnetic order, or give one to a crystal that really has none."], "caution": "The crystal's structure or ground state is in some doubt; see the notes after the results.", "structure": {"cell": {"a": 5.966, "c": 8.664}, "sites": [["Fr", "1a", 0, 0, 0], ["Fr", "2d", "1/3", "2/3", 0.2344], ["Am", "1b", 0, 0, 0.5], ["P", "2d", "1/3", "2/3", 0.708], ["O", "2d", "1/3", "2/3", 0.884], ["O", "6i", 0.1916, 0.8084, 0.6475]], "relaxed_in": "r²SCAN", "starting_structure": "a guess, made by putting other elements into another crystal's structure, with its cell estimated from like compounds, by learned potentials and a fit to DFT's volumes"}, "values": {"filled_shells": {"Am 6d": {"electrons_per_atom": 1.3, "centre_eV": -5.33, "lower_mark_eV": -8.6, "upper_mark_eV": -2.5}, "Am 5f": {"electrons_per_atom": 6.2, "centre_eV": -0.53, "lower_mark_eV": -2.2, "upper_mark_eV": 0.0}, "P 3p": {"electrons_per_atom": 1.1, "centre_eV": -6.28, "lower_mark_eV": -7.6, "upper_mark_eV": -4.2}, "O 2p": {"electrons_per_atom": 5.0, "centre_eV": -3.88, "lower_mark_eV": -7.3, "upper_mark_eV": -1.9}}, "shares_within_0.3_eV_of_the_valence_band_top_percent": {"Am 5f": 89, "O 2p": 9, "the rest": 2}, "shares_within_0.3_eV_of_the_conduction_band_bottom_percent": {"Am 5f": 89, "O 2p": 8, "the rest": 3}, "shares_of_the_highest_filled_state_percent": {"Am 5f": 87, "O 2p": 11, "the rest": 2}, "shares_of_the_lowest_empty_state_percent": {"Am 5f": 89, "O 2p": 7, "the rest": 3}}, "ground_state": {"method": "r²SCAN", "program": "our DFT code", "energy_above_hull_meV_per_atom": 0, "magnetic_order": "antiferromagnetic", "kind_of_order_is_decided_in_this_method": false}, "notes_on_the_results": {"notes": ["The remaining notes are on the crystal's structure and ground state.", "The magnetic order is undecided, since the lowest states are too close to rank with confidence.", "The gap depends on the order: in r²SCAN and on the same k-points, another state, with a net moment of 6.0 μB per formula unit, has a gap that is 0.08 eV narrower.", "The ground state's band edges weren't searched for again with spin–orbit coupling, so its gap with that may be too wide."]}, "run_times": {"this_property": ["Our DFT code, r²SCAN single point with density of states (28 atoms, 100 k-points, 700-point k-mesh for the density of states, spin-polarised): 9.8 min on 16 vCPUs (Intel Xeon)."]}}